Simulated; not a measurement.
{"formula": "BaPd2SbAs", "space_group": "I4/mmm", "property": "relaxed structure and formation energy", "method": {"name": "r²SCAN", "program": "dft", "known_error": "On compounds other than oxides and halides in our tests, it missed measured formation enthalpies by 0.06 eV per atom and volumes by 1.6% on average. Its competing phases and elements may have used any of our builds. Put on one zero, their energies agreed within 0.13 meV per atom in nine of ten, but about one magnetic run in fifty ended in another state."}, "notes": ["A learned potential took the relaxation's first steps, and DFT finished it. No distortion of lower symmetry was looked for, except any that an order of spins or orbitals brings, so the crystal may be unstable against one.", "The values with spin–orbit coupling rest on a further run, with no atom moved. All the others leave it out.", "The hull is built from a list of measured and predicted phases of these elements, in the same method. Most of those were relaxed by a learned potential and then loosely by DFT, which in a few left the potential's cell as it was.", "In our tests the cohesive energies of 22 transition metals missed by 0.4 eV per atom on average, and a compound carries its elements' errors in proportion.", "The states at the Fermi level are averaged over about 0.1 eV.", "A label such as Pd1 counts that element's sites, in the structure's order.", "Our list of phases has no other structure of this formula, so none was compared."], "values": {"formation_energy_eV_per_atom": -0.858, "energy_above_hull_meV_per_atom": 1, "cohesive_energy_eV_per_atom": 3.99, "band_gap_eV": 0.0, "states_at_fermi_level_per_eV_per_atom": 0.39, "unenhanced_sommerfeld_coefficient_mJ_per_K2_per_mol_of_atoms": 0.91, "density_g_per_cm3": 7.88, "volume_Å3_per_atom": 23.06, "magnetic_order": "none", "formation_energy_with_spin_orbit_eV_per_atom": -0.855, "band_gap_with_spin_orbit_eV": 0.0, "states_at_fermi_level_with_spin_orbit_per_eV_per_atom": 0.39, "dimensions_of_bonding": 3, "is_polar": false, "nearest_neighbours_Å": {"Pd–As": 2.55, "Pd–Sb": 2.77, "Ba–As": 3.45}, "neighbours": {"Ba": "4 As at 3.45 Å and 4 Sb at 3.53 Å", "Pd1": "4 Sb at 2.77 Å and 4 Pd at 3.29 Å", "Pd2": "4 As at 2.55 Å and 1 Sb at 2.77 Å [PdAs₄, all to one side, with angles of 80 and 131°]", "Sb": "5 Pd at 2.77 Å, 1 Sb at 2.99 Å and 4 Ba at 3.53 Å", "As": "4 Pd at 2.55 Å and 4 Ba at 3.45 Å [AsPd₄Ba₄ triangular dodecahedron]"}, "shortest_distances_of_other_pairs_Å": {"Ba–Pd": 3.6}, "lowest_mixture_of_other_formulas": [{"formula": "BaPd2As2", "space_group": "I4/mmm", "share_of_atoms": 0.5, "formation_energy_eV_per_atom": -0.852, "structure_is_from": "the Materials Project"}, {"formula": "BaPd2Sb2", "space_group": "P4/nmm", "share_of_atoms": 0.5, "formation_energy_eV_per_atom": -0.866, "structure_is_from": "the Materials Project"}], "energy_above_that_mixture_meV_per_atom": 1}, "structure": {"cell": {"a": 4.655, "c": 21.283}, "sites": [["Ba", "4e", 0, 0, 0.13], ["Pd", "4c", 0, 0.5, 0], ["Pd", "4e", 0, 0, 0.2994], ["Sb", "4e", 0, 0, 0.4298], ["As", "4d", 0, 0.5, 0.25]], "relaxed_in": "r²SCAN", "before_relaxation": {"source": "a calculated one, made by putting other elements into a structure from the Materials Project or the Crystallography Open Database and relaxing it with the learned potential PET-OMat", "space_group": "I4/mmm", "cell": {"a": 4.677, "c": 21.485}, "sites": [["Ba", "4e", 0, 0, 0.1301], ["Pd", "4c", 0, 0.5, 0], ["Pd", "4e", 0, 0, 0.2999], ["Sb", "4e", 0, 0, 0.4294], ["As", "4d", 0, 0.5, 0.25]]}}, "notes_on_the_results": {"notes": ["Through its 4 As, Ba shares a face with 1 Pd, edges with 4 Ba and 4 Pd, and corners with 4 Ba (Ba–As–Ba 85°) and 4 Pd. Through its 4 As, Pd2 shares a face with 1 Ba, edges with 4 Ba and 4 Pd, and corners with 4 Ba and 4 Pd (Pd–As–Pd 131°). That count leaves out Sb.", "The formation energy is relative to bcc Ba, fcc Pd (ferromagnetic in r²SCAN, unlike the real metal; the moments lower that metal by about 10 meV per Pd atom), rhombohedral Sb and black As (not its usual form).", "No lower state came from starting with parallel spins."]}, "run_times": {"relaxation_and_ground_state": ["The learned potential PET-MAD, first guess at the structure, which DFT may not use (10 atoms): 12 s on 4 vCPUs (Intel Xeon).", "r²SCAN single point, 5 runs (10 atoms): from 7 s (75 k-points, spin-polarised) to 32 s (144 k-points, spin-polarised, light settings) on 4 vCPUs, summing to 87 s.", "r²SCAN relaxation (10 atoms, 243 k-points, 5 steps): 21 s on 4 vCPUs (Intel Xeon 6975P-C).", "r²SCAN single point with band energies (10 atoms, 243 k-points, bands at 127 k-points): 9 s on 16 vCPUs (AMD EPYC).", "r²SCAN single point with density of states (10 atoms, 147 k-points, 1,176-point k-mesh for the density of states): 25 s on 4 vCPUs (Intel Xeon 6975P-C).", "r²SCAN+SOC single point with density of states (10 atoms, 147 k-points, 1,176-point k-mesh for the density of states): 91 s on 16 vCPUs (Intel Xeon).", "Together these used 36 vCPU-minutes."]}}